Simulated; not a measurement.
{"formula": "CaCoAuP", "space_group": "P4/nmm", "property": "magnetocrystalline anisotropy and orbital moments", "method": {"name": "r²SCAN with spin–orbit coupling, in the projected form, by second variation, summed by tetrahedra", "program": "dft", "known_error": "On 20 ferromagnetic metals in our tests, given their measured structures and orders, it had the measured easy direction for 16 and the anisotropy constant within a factor of two for 10, but another order can reverse its sign. r²SCAN has no unique form for spins that can tilt. On 60 random magnets with small cells, in the DFT code but with smearing, older PAW data and coarser k-meshes, the spin–orbit part in its multicollinear form, which we trust less, differed from the projected form's by a median of 21%, and had the other sign for 6. In the projected form, second variation came within 10% of self-consistent runs for 56 of the 58 of those that had both."}, "notes": ["With so heavy an element, second variation can be a third off a self-consistent result.", "The anisotropy is for 0 K, and includes the dipolar energy. We haven't tested the orbital moments against measurements.", "The remaining notes are on the crystal's structure and ground state.", "r²SCAN puts the magnetic metals Cr, Fe and Co too low in energy beside many of their compounds, so one that has been made can seem unstable, most of all where that element is among its competing phases.", "r²SCAN can give a metal moments that are too large, or that the real one lacks, and can choose the wrong order."], "caution": "The crystal's structure or ground state is in some doubt; see the notes after the results.", "values": {"anisotropy_constant_MJ_per_m3": -0.21, "anisotropy_energy_meV_per_magnetic_atom": -0.097, "easy_plane_at_right_angles_to": "c", "direction_is_clear_of_the_k_point_error": true, "orbital_moments_μB": {"spins along c": {"Co": 0.01}, "spins along a": {"Co": 0.013}}}, "structure": {"origin_choice": 2, "cell": {"a": 3.813, "c": 9.95}, "sites": [["Ca", "2c", 0.25, 0.25, 0.2503], ["Co", "2a", 0.75, 0.25, 0], ["Au", "2b", 0.75, 0.25, 0.5], ["P", "2c", 0.25, 0.25, 0.8867]], "relaxed_in": "r²SCAN", "starting_structure": "a calculated one from the Alexandria database"}, "ground_state": {"method": "r²SCAN", "program": "dft", "energy_above_hull_meV_per_atom": 48, "magnetic_order": "antiferromagnetic", "kind_of_order_is_decided_in_this_method": false}, "notes_on_the_results": {"notes": ["In the calculated order, spins are parallel out to 9.72 Å, and opposed in all of the Co–Co pairs at 9.95 Å and in all at 10.31 Å. The real crystal's pattern can be another.", "Spin–orbit coupling is added to the collinear state by second variation. In r²SCAN the spin moments within atomic spheres are Co ±0.66 μB.", "The spins lie in the plane at right angles to c. Along c they cost 0.097 meV per magnetic atom more, so K = −0.215 MJ/m³, to within about 0.002 from the k-points and how they are summed.", "In meV per magnetic atom, the energy along a less that along c is made of −0.090 from spin–orbit coupling in second variation with smearing, +0.000 from removing the smearing and −0.007 from the dipolar fields between the atoms (without a sample's shape). Half the change in each element's spin–orbit energy is Ca −0.001, Co −0.091, Au +0.002, P +0.003. That splits what two elements cause together equally between them, and would add up to the first part if second order were exact.", "Orbital moments are means over a site's atoms, projected on orthogonalised (Löwdin) atomic orbitals, in second variation, and positive where parallel to the atom's spin.", "The dipolar part is summed over the spin density of the run without spin–orbit coupling. It leaves out each atom's field on itself, taking an atom to be all the points that lie nearest to it.", "In its projected form, r²SCAN sees the spin density only along the direction that is being tested, so a tilt of the spins away from that direction has no exchange field.", "The finest k-mesh has 1,296 points. The directions' energies are summed on it by tetrahedra, which have no smearing but converge more slowly with the k-mesh. The density, the spin and orbital moments and the elements' shares have a Gaussian smearing of 0.1 eV. The PAW data and the cutoff, of 561 eV, are the defaults of the DFT code.", "The remaining notes are on the crystal's structure and ground state.", "The magnetic order is undecided, since the lowest states are too close to rank with confidence."]}, "run_times": {"this_property": ["r²SCAN single point (16 atoms, 162 k-points, spin-polarised): 25 s on 8 vCPUs (Intel Xeon).", "NumPy and SciPy, dipolar sum over the spin density: 7 s on 8 vCPUs (Intel Xeon).", "r²SCAN single point with force-theorem magnetic anisotropy, continued from the converged state, 2 runs (16 atoms, 162 k-points, spin-polarised): 81 s and 4.1 min (1,296-point k-mesh for the non-self-consistent bands) on 8 vCPUs (Intel Xeon).", "Together these used 48 vCPU-minutes."]}}